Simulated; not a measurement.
{"material": "amorphous La₀.₇Ba₀.₃O₁.₁₆N₀.₁₃ on GaN", "family": "amorphous insulators on GaN and silicon carbide", "design": {"channel": "GaN", "host": "La", "guest": "Ba", "share": 0.3, "nitrogen": 0.1}, "what": "one cell of amorphous La₀.₇Ba₀.₃O₁.₁₆N₀.₁₃", "formula": "Ba12La28N6O45", "method": "Quenched from the melt with the learned potential PET-MAD, which also gave the vibrations, and relaxed with its cell in r²SCAN (our DFT code). The gap with vibrations is from one snapshot, so its difference from the gap at rest is noisy. A gap is at Γ. It passes over one filled level for every 20 anions, and up to as many empty ones that are spread over fewer than ten atoms. The optical permittivity is from r²SCAN in VASP.", "check_against_measurements": {"summary": "Barriers for holes were compared with 18 photoemission values from three groups, mostly of simple oxides on GaN. A change of insulator within one group's values was 0.63 eV off, against 1.03 eV for predicting no change, but among the metal oxides alone it was hardly better than predicting no change. Barriers for electrons failed the same check (1.6 eV off, no better than no change), and oxynitrides, the interface's own dipole and the other properties are unchecked.", "properties": {"barrier for holes": {"bar": "missed, with an error in a change of 0.63 eV, where 0.5 was allowed and predicting no change gives 1.03", "least_change_taken_as_resolved": "0.65 eV"}}, "failed": {"barrier for electrons": "an error in a change of 1.63 eV, against a bar of 0.50 and 1.60 for predicting no change"}}, "known_limit": "Against 12 measured cases on GaN and SiC, ten of this method's conduction edges were within about 0.8 eV, as often high as low. MgO's was about 3 eV too low, and that of an oxide of Al and Ti 1.5 eV too high. So a change in the barrier for electrons between insulators was no better than predicting none.", "caveats": ["By our own rule, a cell is partly crystallised if its cations' strongest Bragg peak is over half a perfect crystal's. Glassy ones have 0.15 to 0.4 of it, and some lie between.", "The hybrid's gaps of these glasses can miss those of real films by about 2 eV either way. Silica's is 9.9 eV against a measured 8.9 (Afanas'ev and Stesmans, 2000), and MgO's barriers on GaN are 2.3 eV for holes and 0.1 for electrons, against a measured 1.2 and 2.8 (Supardan and colleagues, 2019)."], "quench_ps": 13.8, "partly_crystallised": false, "density_g_cm3": 5.728, "optical_permittivity_zz": 4.288, "gap_ev": {"r2scan": 2.106, "hse06": 2.857, "dielectric_dependent_pbe0": 3.456, "dielectric_dependent_pbe0_with_vibrations": 3.448}, "cations": {"Ba": {"anions_around": 5.25, "median_bond_angstrom": 2.694}, "La": {"anions_around": 5.679, "median_bond_angstrom": 2.45}}, "largest_force_left_ev_angstrom": 0.03, "structure_from_learned_potential": {"lattice_angstrom": [[12.324, 0.0, 0.0], [0.0, 12.324, 0.0], [0.0, 0.0, 12.324]], "sites_fractional": [["O", 0.3402, 0.5334, 0.1805], ["Ba", 0.0132, 0.2918, 0.7648], ["O", 0.9358, 0.292, 0.9628], ["N", 0.4471, 0.3756, 0.6188], ["La", 0.0271, 0.5359, 0.9186], ["La", 0.2564, 0.7377, 0.8155], ["O", 0.2448, 0.8406, 0.9874], ["O", 0.2667, 0.154, 0.2956], ["Ba", 0.2794, 0.969, 0.1856], ["O", 0.3488, 0.1033, 0.0426], ["La", 0.7249, 0.6262, 0.3791], ["O", 0.7976, 0.7253, 0.7485], ["O", 0.7315, 0.1178, 0.8636], ["O", 0.2314, 0.9245, 0.7574], ["O", 0.2955, 0.5685, 0.4594], ["La", 0.4175, 0.5875, 0.6108], ["La", 0.2257, 0.6877, 0.1285], ["N", 0.7429, 0.9822, 0.6373], ["O", 0.1334, 0.4409, 0.7963], ["N", 0.4076, 0.9358, 0.4026], ["O", 0.6319, 0.8102, 0.9149], ["Ba", 0.184, 0.4565, 0.3096], ["La", 0.4128, 0.1205, 0.4365], ["O", 0.9674, 0.1563, 0.5365], ["Ba", 0.1207, 0.5421, 0.6107], ["O", 0.6095, 0.565, 0.629], ["La", 0.2373, 0.0412, 0.9123], ["O", 0.53, 0.0685, 0.1965], ["O", 0.0764, 0.6854, 0.7748], ["La", 0.7969, 0.5316, 0.6564], ["O", 0.7302, 0.1992, 0.4703], ["Ba", 0.2936, 0.4349, 0.919], ["O", 0.1038, 0.8682, 0.5509], ["O", 0.8503, 0.13, 0.1649], ["Ba", 0.5722, 0.8559, 0.5837], ["O", 0.765, 0.4655, 0.473], ["O", 0.519, 0.2594, 0.3446], ["Ba", 0.0726, 0.0431, 0.6782], ["O", 0.8556, 0.9226, 0.0221], ["O", 0.3798, 0.7711, 0.6457], ["La", 0.7539, 0.662, 0.9209], ["N", 0.387, 0.5788, 0.8003], ["La", 0.8279, 0.03, 0.4786], ["O", 0.9516, 0.931, 0.8122], ["N", 0.5667, 0.5209, 0.3338], ["O", 0.9262, 0.682, 0.9976], ["La", 0.5403, 0.4374, 0.7753], ["La", 0.2917, 0.9141, 0.5713], ["O", 0.4039, 0.7766, 0.1834], ["O", 0.115, 0.6438, 0.2916], ["O", 0.8449, 0.5083, 0.8442], ["La", 0.5431, 0.8934, 0.2791], ["La", 0.4194, 0.6387, 0.3308], ["O", 0.9911, 0.9794, 0.3577], ["La", 0.584, 0.3834, 0.478], ["La", 0.1063, 0.1353, 0.3952], ["La", 0.6109, 0.4679, 0.1561], ["O", 0.1991, 0.6179, 0.9647], ["La", 0.0312, 0.8459, 0.9728], ["O", 0.5835, 0.7493, 0.3987], ["La", 0.8749, 0.9327, 0.2115], ["O", 0.9536, 0.6707, 0.5316], ["N", 0.4806, 0.0873, 0.6232], ["La", 0.3569, 0.2209, 0.6897], ["Ba", 0.4742, 0.7106, 0.9807], ["La", 0.0378, 0.7827, 0.3955], ["O", 0.4649, 0.2786, 0.8497], ["Ba", 0.5463, 0.1255, 0.9805], ["O", 0.1905, 0.1784, 0.7902], ["Ba", 0.746, 0.3403, 0.9144], ["Ba", 0.3897, 0.2565, 0.1776], ["La", 0.9083, 0.1057, 0.9876], ["O", 0.6354, 0.2886, 0.1101], ["La", 0.9463, 0.638, 0.1797], ["O", 0.6118, 0.5404, 0.9756], ["O", 0.7843, 0.525, 0.2029], ["O", 0.0485, 0.8143, 0.1598], ["O", 0.0482, 0.4936, 0.1123], ["O", 0.7195, 0.9847, 0.3231], ["La", 0.9579, 0.787, 0.6766], ["O", 0.2366, 0.1121, 0.5358], ["O", 0.0299, 0.306, 0.3469], ["O", 0.7057, 0.3498, 0.7028], ["La", 0.8885, 0.3219, 0.477], ["La", 0.6708, 0.1662, 0.2631], ["Ba", 0.92, 0.3421, 0.1676], ["O", 0.8607, 0.7584, 0.307], ["La", 0.7588, 0.9267, 0.8283], ["O", 0.0776, 0.0316, 0.0098], ["O", 0.9583, 0.4203, 0.6128], ["La", 0.6552, 0.1565, 0.6673]]}, "structure_after_r2scan": {"lattice_angstrom": [[12.626, -0.588, 0.43], [-0.588, 11.965, -0.026], [0.43, -0.026, 12.213]], "sites_fractional": [["O", 0.3372, 0.4837, 0.1846], ["Ba", 0.0321, 0.36, 0.761], ["O", 0.9301, 0.2571, 0.9271], ["N", 0.4743, 0.3943, 0.6031], ["La", 0.0299, 0.5519, 0.9563], ["La", 0.242, 0.7447, 0.8339], ["O", 0.2348, 0.8872, 0.9752], ["O", 0.2604, 0.1787, 0.292], ["Ba", 0.2892, 0.9754, 0.1743], ["O", 0.3375, 0.1333, 0.0202], ["La", 0.7002, 0.6705, 0.4307], ["O", 0.8242, 0.7335, 0.7575], ["O", 0.7107, 0.0961, 0.8449], ["O", 0.1757, 0.9416, 0.7507], ["O", 0.3162, 0.5352, 0.4576], ["La", 0.4301, 0.5924, 0.6071], ["La", 0.2149, 0.6434, 0.1781], ["N", 0.6869, 0.9767, 0.6155], ["O", 0.1532, 0.5346, 0.7871], ["N", 0.3763, 0.9549, 0.4023], ["O", 0.6433, 0.7958, 0.9242], ["Ba", 0.1974, 0.3966, 0.3347], ["La", 0.3997, 0.1465, 0.4189], ["O", 0.9508, 0.1529, 0.5291], ["Ba", 0.1433, 0.5898, 0.5629], ["O", 0.6374, 0.5866, 0.6012], ["La", 0.211, 0.0711, 0.9085], ["O", 0.5102, 0.0507, 0.1889], ["O", 0.0527, 0.7383, 0.8756], ["La", 0.8391, 0.5555, 0.6454], ["O", 0.7274, 0.2048, 0.455], ["Ba", 0.2838, 0.4454, 0.9037], ["O", 0.087, 0.9278, 0.5238], ["O", 0.814, 0.0921, 0.1367], ["Ba", 0.5045, 0.8898, 0.5829], ["O", 0.8062, 0.5011, 0.4506], ["O", 0.5411, 0.2818, 0.3215], ["Ba", 0.0644, 0.1054, 0.6804], ["O", 0.8627, 0.8717, 0.0216], ["O", 0.2992, 0.7521, 0.6421], ["La", 0.7909, 0.6837, 0.9449], ["N", 0.4298, 0.5736, 0.8014], ["La", 0.8018, 0.0326, 0.4722], ["O", 0.9139, 0.9727, 0.7737], ["N", 0.6116, 0.5382, 0.323], ["O", 0.9223, 0.6459, 0.079], ["La", 0.573, 0.4538, 0.7597], ["La", 0.2606, 0.934, 0.5717], ["O", 0.3965, 0.7428, 0.196], ["O", 0.0891, 0.6055, 0.3418], ["O", 0.8794, 0.5123, 0.843], ["La", 0.5041, 0.8823, 0.2909], ["La", 0.4388, 0.5913, 0.3161], ["O", 0.9542, 0.9748, 0.3339], ["La", 0.6225, 0.3896, 0.4692], ["La", 0.0942, 0.1089, 0.3966], ["La", 0.6646, 0.4392, 0.1646], ["O", 0.2152, 0.6306, 0.9941], ["La", 0.0498, 0.8421, 0.041], ["O", 0.5266, 0.7371, 0.4301], ["La", 0.8299, 0.9093, 0.2092], ["O", 0.973, 0.6991, 0.5655], ["N", 0.4593, 0.0991, 0.6079], ["La", 0.3691, 0.2408, 0.686], ["Ba", 0.4921, 0.6695, 0.9925], ["La", 0.0228, 0.7945, 0.3889], ["O", 0.5187, 0.2643, 0.8082], ["Ba", 0.5358, 0.0969, 0.9702], ["O", 0.2011, 0.2422, 0.8001], ["Ba", 0.7544, 0.3315, 0.902], ["Ba", 0.4077, 0.2801, 0.152], ["La", 0.8777, 0.0648, 0.9497], ["O", 0.62, 0.2649, 0.0814], ["La", 0.9286, 0.5516, 0.2505], ["O", 0.6531, 0.5402, 0.0005], ["O", 0.8215, 0.38, 0.2136], ["O", 0.1255, 0.8144, 0.2099], ["O", 0.0644, 0.4772, 0.1333], ["O", 0.6881, 0.9634, 0.3219], ["La", 0.9982, 0.8201, 0.7139], ["O", 0.2309, 0.1424, 0.5355], ["O", 0.027, 0.274, 0.3381], ["O", 0.7246, 0.3633, 0.6695], ["La", 0.8932, 0.3263, 0.464], ["La", 0.6654, 0.1577, 0.2404], ["Ba", 0.9786, 0.262, 0.1362], ["O", 0.8586, 0.738, 0.3155], ["La", 0.7305, 0.9022, 0.7786], ["O", 0.0535, 0.0408, 0.0148], ["O", 0.9821, 0.4371, 0.5878], ["La", 0.6365, 0.1668, 0.6704]]}, "run_times": ["r²SCAN and HSE06 on the channel's crystal in our DFT code (4 atoms): 11 s on 16 vCPUs (Intel Xeon).", "melt, quench and vibrations of the glass with PET-MAD, 6 runs (91 atoms): 1,677 to 2,306 s each on 4 vCPUs (AMD EPYC).", "r²SCAN relaxation of the glass in our DFT code, 6 runs (91 atoms): 162 to 432 s each on 16 vCPUs (AMD EPYC).", "levels of the glass in our DFT code, once with HSE06 and twice with dielectric-dependent PBE0, 6 runs (91 atoms): 323 to 631 s each on 16 vCPUs (AMD EPYC, Intel Xeon).", "melt and quench of the insulator on the channel with PET-MAD, 10 runs (268 atoms): 1,029 to 1,307 s each on 16 vCPUs (AMD EPYC, Intel Xeon).", "r²SCAN relaxation of the stack in our DFT code, 10 runs (358 atoms): 549 to 4,227 s each on 16 vCPUs (AMD EPYC, Intel Xeon)."]}